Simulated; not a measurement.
{"formula": "TlPaGeO5", "space_group": "C2/c", "property": "electric field gradients and quadrupole couplings", "method": {"name": "r²SCAN", "program": "dft", "known_error": "In our tests on 74 crystals, 83 quadrupole couplings of various elements lay typically 10% from the measured ones, and within 25% four times in five, though small ones can be far off."}, "notes": ["The gradients are for atoms at rest. Vzz is the tensor's principal value of largest size. A coupling is the size of eQVzz/h, for the isotope's tabulated quadrupole moment Q (Stone, IAEA, INDC(NDS)-0833, 2021). A site's number counts its element's sites in the structure's order. The gradients are calculated with harder PAW data than usual, which can change the gradients at elements other than Pa by about a tenth.", "Spin–orbit coupling is left out, which can move the gradients at and beside Tl and Pa. In our tests it moved some heavy elements' by next to nothing, and Bi's in Bi₂Se₃ by over half.", "The remaining notes are on the crystal's structure and ground state.", "Few compounds of Pa have been made, so a missing competing phase is likelier than usual.", "Where empty 5f levels set the gap, that in r²SCAN can be far narrower than a hybrid functional's, and we haven't tested it against measurement.", "With spin–orbit coupling a gap in r²SCAN is usually too narrow, so it needn't be nearer the real one than the gap without."], "structure": {"cell": {"a": 7.478, "b": 9.871, "c": 8.106, "beta": 115.86}, "sites": [["Tl", "4e", 0, 0.3319, 0.25], ["Pa", "4a", 0, 0, 0], ["Ge", "4e", 0, 0.688, 0.25], ["O", "4e", 0, 0.0617, 0.25], ["O", "8f", 0.0809, 0.2063, 0.6195], ["O", "8f", 0.1956, 0.4187, 0.8919]], "relaxed_in": "r²SCAN", "starting_structure": "a calculated one from the Alexandria database"}, "values": {"sites": {"Tl": {"Vzz_1e21_V_per_m2": 11.9, "asymmetry": 0.78}, "Pa": {"Vzz_1e21_V_per_m2": 48.4, "asymmetry": 0.22, "Vzz_axis": "at 69° to its shortest bond (to O)"}, "Ge": {"Vzz_1e21_V_per_m2": -1.52, "asymmetry": 0.73, "isotope": "73Ge", "quadrupole_coupling_size_MHz": 7.22, "highest_NQR_line_MHz": 1.15}, "O1": {"Vzz_1e21_V_per_m2": -0.89, "asymmetry": 0.21, "isotope": "17O", "quadrupole_coupling_size_MHz": 0.552, "highest_NQR_line_MHz": 0.164}, "O2": {"Vzz_1e21_V_per_m2": 8.66, "asymmetry": 0.03, "isotope": "17O", "quadrupole_coupling_size_MHz": 5.36, "highest_NQR_line_MHz": 1.61}, "O3": {"Vzz_1e21_V_per_m2": 8.91, "asymmetry": 0.06, "isotope": "17O", "quadrupole_coupling_size_MHz": 5.52, "highest_NQR_line_MHz": 1.65}}}, "ground_state": {"method": "r²SCAN", "program": "dft", "energy_above_hull_meV_per_atom": 25, "magnetic_order": "none"}, "run_times": {"this_property": ["r²SCAN single point with electric field gradients (16 atoms, 180 k-points, 800 eV cutoff): 22 s on 16 vCPUs (Intel Xeon)."]}}